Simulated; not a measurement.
{"formula": "BaY2Te4", "space_group": "Cmcm", "property": "refractive index and optical absorption", "method": {"name": "r²SCAN+rVV10 by independent particles, moved to HSE06's gap, without excitons, local fields, phonons or spin–orbit coupling", "program": "dft", "known_error": "In our tests on 54 crystals with direct gaps over 1.2 eV, it missed the refractive index measured below the gap by 3% on average, while Abbe numbers were about a quarter too high, and absorption near the edge was often only half the measured."}, "notes": ["If p, d or f levels of Te form a band edge, spin–orbit coupling mixes them, which can brighten a weak or forbidden transition, though not one that parity forbids, and can shrink the spread between polarisations.", "The onsets share the error of HSE06's gap. In our tests on 150 semiconductors to which it gave 1 to 4 eV, HSE06 missed the measured gap by 0.3 eV on average, and was up to about 1 eV too narrow in ionic ones.", "Coordinates of k are in the reciprocal axes of the conventional cell.", "The remaining notes are on the crystal's structure and ground state.", "Without spin–orbit coupling, a narrow gap in r²SCAN+rVV10 of a compound of Sb, Te, Hg or Tl can be too wide as well as too narrow.", "With spin–orbit coupling a gap in r²SCAN+rVV10 is usually too narrow, so it needn't be nearer the real one than the gap without."], "caution": "Some of these results are doubtful; see the notes after them.", "values": {"refractive_index_at_long_wavelengths": 2.75, "electronic_permittivity": 7.57, "refractive_index_at_589_nm": 3.1, "refractive_index_at_589_nm_by_polarisation": {"along a": 3.12, "along b": 3.06, "along c": 3.13}, "birefringence_at_long_wavelengths": 0.043, "birefringence_at_589_nm": 0.069, "abbe_number": null, "onset_of_direct_absorption_at_1_per_μm_eV": 1.74, "onset_above_band_gap_eV": 0.67, "onset_of_direct_absorption_at_10_per_μm_eV": 2.7, "direct_absorption_at_589_nm_per_μm": 2.2, "efficiency_of_an_ideal_solar_cell_0.5_μm_thick_by_direct_absorption_percent": 14.8}, "structure": {"cell": {"a": 4.476, "b": 14.545, "c": 15.217}, "sites": [["Ba", "4c", 0, 0.1104, 0.25], ["Y", "8f", 0, 0.3651, 0.0657], ["Te", "4a", 0, 0, 0], ["Te", "4c", 0, 0.4349, 0.25], ["Te", "8f", 0, 0.2694, 0.6141]], "relaxed_in": "r²SCAN+rVV10", "starting_structure": "a calculated one from the Alexandria database"}, "ground_state": {"method": "r²SCAN+rVV10", "program": "dft", "energy_above_hull_meV_per_atom": 28, "magnetic_order": "none"}, "notes_on_the_results": {"notes": ["Every transition is moved up by 0.35 eV, which makes the least direct gap 1.50 eV, as in HSE06. The band gap in HSE06 is 1.07 eV, and without phonons nothing is absorbed between the two.", "The transition across r²SCAN+rVV10's least direct gap, at a point near k = (0, 0.83, 0.11), is weak: its Kane energy 2|p|²/m is 0.02 eV, as a mean over polarisations (0.00 along a, 0.05 along b and 0.00 along c). The first transition at that point whose mean Kane energy is 1 eV or more lies 1.13 eV higher.", "Some polarisation reaches 1 per μm at 1.65 eV, and at 2.28 eV all of them do, a spread of 0.63 eV. By axis, it is first reached at 1.73 eV along a, 1.65 eV along b and 2.28 eV along c.", "Up to 9 eV, the mean ε₂, smoothed by 0.1 eV, has peaks of 12 at 3.5 eV and 8.6 at 6.0 eV.", "Light of 589 nm lies above the direct gap, so the index there is the real part of a complex one, which we haven't tested and which can change fast with the wavelength. The mean index rises by 0.4557 from 656 to 486 nm, for an Abbe number of 4.6, which doesn't count, since the crystal absorbs at or near those wavelengths.", "Sunlight (AM1.5G) offers 45.0 mA/cm² above the band gap of 1.07 eV, of which a film 500 nm thick on a mirror, with no reflection at its front, absorbs 21.3 by direct transitions. With only the radiative loss of a perfect absorber with that gap, a film's efficiency would be 14.8%. With so indirect a gap a real film also absorbs with a phonon's help, as silicon does, and could be far more efficient.", "Spin–orbit coupling, which is left out, narrows the least direct gap by 0.15 eV, and may move the onsets by as much.", "The remaining notes are on the crystal's structure and ground state.", "The crystal lies 28 meV per atom above another structure of this formula, a measured one (COD 1521658) in space group Pnma."]}, "run_times": {"this_property": ["HSE06 single point with band energies (14 atoms, 48 k-points, bands at 1 k-point): 37 s on 32 vCPUs (Intel Xeon).", "r²SCAN+rVV10 single point with independent-particle optics (14 atoms, 80 k-points, 40-point k-mesh for the optics, 211 bands, k·p interpolation between the k-points): 3.2 min on 4 vCPUs (Intel Xeon).", "r²SCAN+rVV10 single point with independent-particle optics (14 atoms, 80 k-points, 1 k-point for the optics, 54 empty bands): 64 s on 4 vCPUs (Intel Xeon).", "Together these used 37 vCPU-minutes."]}}